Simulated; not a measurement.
{"material": "amorphous Ge₃₄As₂₁Se₄₅", "family": "selector and phase-change alloys", "design": {"base": "Se", "second": "Ge", "second_percent": 34, "third": "As", "third_percent": 21, "fourth": null, "fourth_percent": 0}, "nominal_atomic_percent": {"As": 21.0, "Ge": 34.0, "Se": 45.0}, "method": "One cell of this glass, which learned potentials quenched from the melt and DFT then relaxed. One cell's values scatter about the glass's. The melts were cooled under a load, which was chosen to bring six trial glasses near their measured densities. So fast a quench leaves more disorder than a real glass has, and the composition may really crystallise or unmix. VASP then calculated the cells in r²SCAN+rVV10 at one k-point, without spin. A cell counts as relaxed if no force is over 0.15 eV/Å. A learned potential proposes how the ions follow a strain or a field, and directions in which it slides are pinned. That can leave one cell's modulus a fifth too high. The moduli are Voigt's averages, an upper bound. Neighbours are counted within 0.4 Å of the sum of their covalent radii but not across four-membered rings, and their means are over the atoms. The mean bond length averages each kind of bond's median. The formation energy is from the elements' crystals and molecules, whose runs had their own cutoff and k-meshes, with no correction. The electrons' responses are plain r²SCAN's. The spectrum is of independent electrons on a finer mesh, with the empty bands raised by HSE06's shift. Tauc's line is fitted where α is 100,000 to 400,000 per cm. The index is at 1550 nm, from that spectrum alone. The index leaves out the defects' absorption, below the Tauc gap or under 0.25 eV in r²SCAN. A nearly gapless cell's index can be a fifth from the others'.", "check_against_measurements": {"summary": "Against measurements on chalcogenide films and glasses, this method's mean error, and its root-mean-square error in a change, were: density 3% low and 4% (32 cases, and 1 with no value); Young's modulus 14% low and 20% (32 cases); index 7% high and 11% (18 cases); dielectric constant κ 4% high and 24% (8 cases, and 2 with no value); Tauc gap 22% low and 29% (27 cases). Over amorphous materials of all sorts, they were 1% high and 2% for 50 bond lengths, and 1% high and 13% for 53 coordination numbers. Between like materials the Tauc gap did no better than predicting no change. There were too few cases to judge dielectric constant κ. No formation energy or thermal conductivity was compared.", "properties": {"density": {"bar": "met", "least_change_taken_as_resolved": "10%"}, "Young's modulus": {"bar": "missed, with an error in a change of 20%, against a bar of 13% and 44% for predicting no change", "least_change_taken_as_resolved": "22%"}, "refractive index": {"bar": "missed, with an error in a change of 11%, against a bar of 3.5% and 22% for predicting no change", "least_change_taken_as_resolved": "13%"}, "mean bond length": {"bar": "missed, with an error in a change of 2.7% among films, against a bar of 2% and 22% for predicting no change", "least_change_taken_as_resolved": "4%"}, "mean coordination number": {"bar": "missed, with an error in a change of 13% (15% among films), against a bar of 10% and 69% for predicting no change", "least_change_taken_as_resolved": "17%"}}, "failed": {"Tauc gap, between like materials": "an error in a change of 29%, against a bar of 9% and 24% for predicting no change"}}, "atoms_in_the_cell": {"As": 20, "Ge": 33, "Se": 44}, "density_g_per_cm3": 4.619, "youngs_modulus_gpa": 19.554, "mean_coordination": 2.845, "mean_bond_length_angstrom": 2.439, "formation_energy_ev_per_atom": -0.092, "bulk_modulus_gpa": 17.785, "shear_modulus_gpa": 7.425, "failures": [], "structure_from_the_learned_potential": {"cubic_cell_side_angstrom": 13.778, "positions_angstrom": {"As": [[0.952, 2.338, 10.977], [7.847, 0.083, 10.654], [10.653, 8.136, 10.242], [9.95, 12.198, 0.375], [1.469, 13.247, 3.379], [0.018, 11.594, 6.498], [3.814, 1.538, 0.765], [13.189, 10.562, 13.135], [2.479, 4.279, 13.451], [3.321, 13.062, 13.59], [1.497, 9.55, 6.304], [4.563, 7.593, 5.806], [0.153, 3.886, 12.724], [0.666, 9.82, 10.144], [3.938, 7.798, 9.095], [11.707, 10.392, 7.122], [3.649, 9.796, 5.052], [3.423, 2.547, 10.735], [5.681, 8.832, 7.651], [7.209, 4.58, 1.938]], "Ge": [[10.704, 10.245, 12.888], [6.276, 1.303, 0.531], [6.954, 0.11, 7.574], [2.361, 4.92, 8.364], [2.469, 9.58, 8.539], [2.855, 8.899, 2.892], [4.955, 8.984, 10.996], [9.041, 3.169, 12.112], [3.927, 11.647, 8.821], [4.553, 9.509, 1.166], [13.752, 7.543, 5.502], [1.882, 3.021, 4.947], [9.934, 1.652, 1.101], [9.775, 6.86, 5.326], [12.59, 8.787, 8.829], [0.19, 4.047, 9.321], [9.752, 0.259, 4.896], [0.733, 13.662, 11.575], [13.092, 8.958, 1.196], [0.312, 11.912, 8.939], [6.468, 7.472, 4.186], [3.996, 6.038, 0.757], [7.191, 7.269, 8.802], [13.494, 1.196, 2.751], [11.072, 1.789, 3.356], [5.052, 11.964, 1.127], [8.464, 3.605, 8.522], [12.341, 12.399, 0.761], [10.764, 8.671, 1.992], [10.129, 11.06, 2.577], [12.204, 2.191, 6.562], [0.228, 6.1, 2.861], [3.613, 0.635, 3.072]], "Se": [[11.276, 3.588, 4.884], [3.512, 2.772, 8.364], [10.272, 3.897, 0.187], [3.568, 4.842, 11.43], [1.962, 5.101, 5.957], [5.383, 11.334, 10.654], [7.635, 2.173, 2.383], [13.282, 6.786, 7.798], [0.614, 9.623, 3.105], [1.025, 3.324, 2.687], [5.14, 12.623, 3.404], [4.066, 2.106, 4.861], [6.894, 7.616, 11.186], [8.739, 11.936, 4.316], [8.49, 12.528, 8.721], [6.663, 5.182, 7.843], [9.403, 7.986, 8.212], [3.476, 8.868, 12.913], [8.991, 4.905, 10.575], [12.22, 12.094, 3.152], [10.029, 10.425, 10.659], [11.646, 8.897, 5.268], [0.105, 6.874, 0.477], [9.731, 8.249, 13.691], [6.683, 2.833, 12.545], [12.553, 13.259, 10.074], [7.037, 12.846, 0.126], [11.816, 3.371, 8.549], [2.858, 6.514, 2.989], [4.975, 12.704, 6.928], [10.714, 6.567, 2.994], [11.129, 0.088, 6.847], [13.017, 0.88, 0.347], [0.618, 1.363, 6.082], [1.764, 12.051, 1.336], [9.935, 1.188, 11.114], [8.203, 8.782, 5.022], [7.674, 1.328, 5.673], [2.225, 13.335, 9.291], [6.345, 7.992, 1.774], [7.332, 5.216, 4.307], [6.561, 1.731, 9.328], [4.891, 4.102, 1.992], [13.316, 5.533, 11.085]]}}, "structure_relaxed_by_dft": {"cubic_cell_side_angstrom": 13.837, "positions_angstrom": {"As": [[1.011, 2.441, 11.002], [8.002, 13.5, 10.709], [10.795, 8.089, 10.313], [9.853, 12.115, 0.374], [1.43, 13.285, 3.373], [13.822, 11.591, 6.502], [3.671, 1.614, 0.869], [13.23, 10.669, 13.244], [2.638, 4.334, 13.384], [3.26, 13.256, 13.616], [1.543, 9.595, 6.325], [4.601, 7.668, 5.792], [0.243, 3.996, 12.75], [0.66, 9.939, 10.187], [3.974, 7.835, 9.158], [11.78, 10.36, 7.159], [3.697, 9.919, 5.065], [3.523, 2.68, 10.793], [5.776, 8.817, 7.689], [7.122, 4.621, 2.017]], "Ge": [[10.771, 10.237, 12.941], [6.127, 1.565, 0.542], [6.969, 13.793, 7.626], [2.49, 4.937, 8.274], [2.481, 9.634, 8.587], [2.876, 9.049, 2.868], [5.009, 9.044, 11.045], [8.995, 3.136, 12.215], [3.924, 11.7, 8.862], [4.581, 9.674, 1.146], [0.117, 7.544, 5.507], [1.808, 3.031, 4.903], [9.827, 1.537, 1.128], [9.942, 6.835, 5.353], [12.716, 8.781, 8.86], [0.26, 4.077, 9.234], [9.729, 0.231, 4.961], [0.766, 13.773, 11.539], [13.12, 9.053, 1.228], [0.291, 12.019, 8.937], [6.541, 7.58, 4.22], [4.121, 6.049, 0.737], [7.255, 7.215, 8.86], [13.497, 1.186, 2.727], [11.053, 1.692, 3.345], [5.051, 12.144, 1.0], [8.449, 3.495, 8.732], [12.242, 12.455, 0.781], [10.786, 8.694, 2.015], [10.093, 11.055, 2.633], [12.167, 2.233, 6.584], [0.27, 6.182, 2.846], [3.597, 0.579, 3.12]], "Se": [[11.237, 3.549, 4.841], [3.649, 2.764, 8.407], [10.276, 3.773, 0.239], [3.63, 5.009, 11.343], [2.134, 5.113, 5.835], [5.336, 11.436, 10.75], [7.563, 2.22, 2.436], [13.517, 6.82, 7.809], [0.624, 9.753, 3.105], [0.904, 3.335, 2.661], [5.196, 12.668, 3.331], [3.944, 1.995, 4.969], [6.982, 7.709, 11.231], [8.754, 11.937, 4.425], [8.56, 12.369, 8.605], [6.694, 5.087, 7.999], [9.549, 7.727, 8.299], [3.541, 8.847, 12.954], [9.094, 4.889, 10.684], [12.176, 12.12, 3.17], [10.227, 10.421, 10.651], [11.794, 8.865, 5.285], [0.098, 6.997, 0.459], [9.842, 8.199, 13.723], [6.619, 3.141, 12.663], [12.643, 13.512, 9.969], [6.956, 13.239, 0.015], [11.848, 3.475, 8.549], [2.9, 6.665, 2.902], [5.034, 12.579, 6.906], [10.809, 6.564, 2.986], [11.102, 0.124, 6.924], [12.95, 0.867, 0.344], [0.54, 1.425, 6.108], [1.731, 12.15, 1.288], [9.902, 1.108, 11.313], [8.288, 8.738, 5.245], [7.633, 1.265, 5.759], [2.244, 13.428, 9.235], [6.543, 8.454, 1.927], [7.376, 5.302, 4.36], [6.521, 1.287, 9.592], [4.815, 4.152, 2.259], [13.49, 5.59, 11.043]]}}, "run_times": ["melt and quench on a learned NEP in LAMMPS, and an anneal on PET-MAD-S 1.6, 6 runs (97 to 103 atoms): 803 to 1,323 s each on 4 vCPUs (AMD EPYC, Intel Xeon).", "r²SCAN+rVV10 relaxation in VASP, 6 runs (97 to 103 atoms): 557 to 1,378 s each on 16 vCPUs (AMD EPYC, Intel Xeon).", "r²SCAN response to a field in VASP, 4 runs (97 to 103 atoms): 1,178 to 2,532 s each on 16 vCPUs (AMD EPYC, Intel Xeon).", "r²SCAN+rVV10 force constants in VASP, 4 runs (97 to 103 atoms): 598 to 1,073 s each on 16 vCPUs (AMD EPYC, Intel Xeon).", "r²SCAN+rVV10 elastic constants in VASP, 6 runs (97 to 103 atoms): 471 to 1,046 s each on 16 vCPUs (AMD EPYC, Intel Xeon).", "HSE06 levels in VASP, 4 runs (97 to 103 atoms): 141 to 247 s each on 16 vCPUs (AMD EPYC, Intel Xeon).", "r²SCAN optical spectrum in VASP, 4 runs (97 to 103 atoms): 384 to 885 s each on 16 vCPUs (AMD EPYC, Intel Xeon)."]}